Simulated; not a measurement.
{"formula": "ZrCu2P2", "space_group": "P-3m1", "property": "phonon spectrum", "method": {"name": "harmonic phonons by finite displacements in r²SCAN", "program": "The DFT code for the forces and phonopy 4.13 for the interpolation, with our own scripts for the force constants and sums", "known_error": "In our tests on crystals that r²SCAN makes metals without moments, the entropy at 298 K was typically 2% from the measured one and at worst 13% too low (13 crystals), the highest optical frequency at Γ, without any longitudinal shift, typically 4% and at worst 14% (14), and the zone's boundary wasn't tested."}, "notes": ["The force constants are from frozen waves at 8 distinct wavevectors, on a superlattice that is at least 12 Å across.", "The electrons are smeared by 0.15 eV, which weakens any anomaly that comes from the Fermi surface.", "The sums over the modes are given whether or not the crystal survives to each temperature, and leave out anharmonicity, thermal expansion and the electrons' part.", "The k-points can move a metal's low modes far: in our tests a denser mesh raised one by half in one metal, and made a large imaginary one real in another.", "An instability that the Fermi surface causes between the calculated wavevectors could be missed, as could a weak one to a uniform strain.", "The Debye temperature is that of a Debye spectrum with the same mean frequency, and can lie far from the usual one, which rests on the sound waves.", "The dispersion's lines are in the reciprocal axes of the conventional cell, and run from Γ up to the wave that doubles the primitive cell. A point with * is interpolated, which is least sure for the lowest branches, and can make a real mode imaginary."], "structure": {"cell": {"a": 3.799, "c": 6.161}, "sites": [["Zr", "1a", 0, 0, 0], ["Cu", "2d", "1/3", "2/3", 0.3614], ["P", "2d", "1/3", "2/3", 0.748]], "relaxed_in": "r²SCAN", "starting_structure": "a calculated one from the Materials Project"}, "values": {"has_imaginary_modes": false, "highest_frequency_cm-1": 386, "optical_frequencies_at_gamma_cm-1": [108, 108, 137, 137, 138, 179, 279, 308, 308, 335, 335, 351], "frequencies_at_zone_boundary_cm-1": {"A": [54, 54, 99, 99, 127, 137, 141, 141, 159, 311, 317, 317, 323, 323, 343], "L": [99, 100, 121, 125, 131, 134, 152, 160, 190, 297, 312, 325, 347, 363, 380], "M": [109, 112, 114, 117, 134, 141, 154, 162, 190, 307, 324, 335, 336, 355, 382]}, "dispersion_cm-1": {"(ζ, 0, 0)": {"ζ = 0": [0, 0, 0, 108, 108, 137, 137, 138, 179, 279, 308, 308, 335, 335, 351], "ζ = 1/8*": [38, 45, 78, 109, 115, 135, 136, 143, 180, 282, 311, 322, 336, 337, 349], "ζ = 1/4": [76, 81, 111, 124, 130, 133, 140, 150, 178, 290, 318, 339, 340, 345, 353], "ζ = 3/8*": [102, 102, 113, 122, 132, 141, 150, 164, 180, 300, 326, 331, 341, 352, 375], "ζ = 1/2": [109, 112, 114, 117, 134, 141, 154, 162, 190, 307, 324, 335, 336, 355, 382]}, "(ζ, ζ, 0)": {"ζ = 0": [0, 0, 0, 108, 108, 137, 137, 138, 179, 279, 308, 308, 335, 335, 351], "ζ = 1/6*": [80, 97, 118, 126, 131, 133, 146, 157, 175, 292, 326, 336, 344, 346, 358], "ζ = 1/4": [103, 118, 118, 134, 137, 147, 151, 165, 177, 302, 324, 341, 350, 351, 378], "ζ = 1/3*": [113, 113, 119, 141, 146, 151, 151, 170, 170, 312, 312, 346, 353, 353, 386], "ζ = 1/2": [109, 112, 114, 117, 134, 141, 154, 162, 190, 307, 324, 335, 336, 355, 382]}, "(0, 0, ζ)": {"ζ = 0": [0, 0, 0, 108, 108, 137, 137, 138, 179, 279, 308, 308, 335, 335, 351], "ζ = 1/8*": [19, 19, 44, 107, 107, 138, 138, 138, 177, 283, 309, 309, 333, 333, 350], "ζ = 1/4*": [36, 36, 83, 104, 104, 137, 139, 139, 173, 293, 311, 311, 330, 330, 349], "ζ = 3/8*": [49, 49, 101, 101, 113, 137, 140, 140, 165, 305, 314, 314, 326, 326, 345], "ζ = 1/2": [54, 54, 99, 99, 127, 137, 141, 141, 159, 311, 317, 317, 323, 323, 343]}}, "density_of_states": {"bin_width_cm-1": 20, "percent_of_modes": [0, 0, 1, 1, 4, 15, 16, 12, 8, 2, 0, 0, 0, 0, 4, 7, 10, 13, 4, 1]}, "mean_frequency_cm-1": 213, "mean_frequency_by_element_cm-1": {"Zr": 152, "Cu": 143, "P": 313}, "debye_temperature_of_the_mean_frequency_K": 408, "widest_gap_cm-1": 89, "branch_groups": [{"branches": 9, "range_cm-1": [0, 190], "kinetic_energy_percent": {"Cu": 61, "Zr": 32}}, {"branches": 6, "range_cm-1": [279, 386], "kinetic_energy_percent": {"P": 90}}], "zero_point_energy_meV_per_atom": 39.6, "vibrational_free_energy_meV_per_atom": {"50 K": 39, "100 K": 37, "200 K": 22, "298 K": -4, "600 K": -122, "1000 K": -337}, "vibrational_entropy_J_per_K_mol_atoms": {"50 K": 2.1, "100 K": 8.4, "200 K": 20.1, "298 K": 28.7, "600 K": 45.2, "1000 K": 57.7}, "isochoric_heat_capacity_J_per_K_mol_atoms": {"50 K": 5.4, "100 K": 13.1, "200 K": 20.1, "298 K": 22.5, "600 K": 24.3, "1000 K": 24.7}, "isochoric_specific_heat_at_298_K_J_per_g_K": 0.402, "mean_on_site_force_constant_N_per_m": {"Zr": 136, "Cu": 90, "P": 188}, "rms_displacement_along_one_axis_at_298_K_Å": {"Zr": 0.07, "Cu": 0.089, "P": 0.07}, "rms_displacement_along_one_axis_at_0_K_Å": {"Zr": 0.037, "Cu": 0.046, "P": 0.045}, "rms_displacement_by_axis_at_298_K_Å": {"Zr": {"c": 0.07, "perpendicular to c": 0.07}, "Cu": {"c": 0.094, "perpendicular to c": 0.087}, "P": {"c": 0.07, "perpendicular to c": 0.069}}}, "ground_state": {"method": "r²SCAN", "program": "dft", "energy_above_hull_meV_per_atom": 0, "magnetic_order": "none"}, "notes_on_the_results": {"notes": ["The zone's boundary is listed only where a wave doubles the cell. The softest mode there has 45% of its kinetic energy on Cu, 35% on Zr and 20% on P, and moves the atoms mostly perpendicular to c."]}, "run_times": {"this_property": ["r²SCAN single point (5 atoms, 1,536 k-points): 12 s on 4 vCPUs (AMD EPYC).", "r²SCAN single point, 40 runs: from 13 s (5 atoms, 1,536 k-points) to 78 s (20 atoms, 384 k-points) on 16 vCPUs, summing to 30 min.", "phonopy, phonon spectrum and thermal properties from given force constants (5 atoms): 2 s on 4 vCPUs (AMD EPYC).", "phonopy, phonon density of states from given force constants (5 atoms): 2 s on 4 vCPUs (AMD EPYC).", "phonopy, phonon dispersion from given force constants (5 atoms): 1 s on 4 vCPUs (AMD EPYC).", "Together these used 8.1 vCPU-hours."]}}